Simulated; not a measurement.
{"formula": "CsKCu2I4", "space_group": "I222", "property": "electric field gradients and quadrupole couplings", "method": {"name": "r²SCAN+rVV10", "program": "dft", "known_error": "In our tests on 74 crystals, 83 quadrupole couplings of various elements lay typically 10% from the measured ones, and within 25% four times in five, though small ones can be far off."}, "notes": ["The gradients are for atoms at rest. Vzz is the tensor's principal value of largest size. A coupling is the size of eQVzz/h, for the isotope's tabulated quadrupole moment Q (Stone, IAEA, INDC(NDS)-0833, 2021).", "Spin–orbit coupling is left out, which can move the gradients at and beside I. In our tests it moved some heavy elements' by next to nothing, and Bi's in Bi₂Se₃ by over half.", "The remaining notes are on the crystal's structure and ground state.", "r²SCAN binds monovalent Cu in halides too weakly against divalent Cu and the metal, by 0.3 to 0.5 eV for each Cu atom in our tests against measurement. So it makes the real CuCl, CuBr and CuI unstable, and halides with less Cu too stable.", "r²SCAN+rVV10 puts Cu's and Ag's filled d levels too high, so such a compound's gap is typically 1 to 2 eV too narrow, and can close."], "structure": {"cell": {"a": 8.345, "b": 8.802, "c": 8.72}, "sites": [["Cs", "2a", 0, 0, 0], ["K", "2c", 0, 0, 0.5], ["Cu", "4j", 0, 0.5, 0.1453], ["I", "8k", 0.2061, 0.3149, 0.7913]], "relaxed_in": "r²SCAN+rVV10", "starting_structure": "a calculated one from the Alexandria database"}, "values": {"sites": {"Cs": {"Vzz_1e21_V_per_m2": 3.75, "asymmetry": 0.76, "isotope": "133Cs", "quadrupole_coupling_size_MHz": 0.311, "highest_NQR_line_MHz": 0.063}, "K": {"Vzz_1e21_V_per_m2": -1.15, "asymmetry": 0.47, "isotope": "39K", "quadrupole_coupling_size_MHz": 1.68, "highest_NQR_line_MHz": 0.87}, "Cu": {"Vzz_1e21_V_per_m2": -6.6, "asymmetry": 0.05, "Vzz_axis": "at 13° to its shortest bond (to I)", "isotope": "63Cu", "quadrupole_coupling_size_MHz": 35.1, "highest_NQR_line_MHz": 17.6}, "I": {"Vzz_1e21_V_per_m2": 30.0, "asymmetry": 0.21, "isotope": "127I", "quadrupole_coupling_size_MHz": 500, "highest_NQR_line_MHz": 149}}}, "ground_state": {"method": "r²SCAN+rVV10", "program": "dft", "energy_above_hull_meV_per_atom": 95, "magnetic_order": "none"}, "notes_on_the_results": {"notes": ["Among the atoms of Cu, Vzz lies along 2 different directions.", "By Löwdin's projections, Cu's d orbitals hold 9.86 electrons, and dxy + dx²−y² − (dxz + dyz)/2 − dz² is +0.10, with z along the axis of Vzz. These counts move charge from anions to cations, so they compare only between sites with like neighbours, and to about 0.03 electron. A positive imbalance makes Vzz more positive, but uneven p orbitals, which aren't counted, often outweigh it."]}, "run_times": {"this_property": ["r²SCAN+rVV10 single point with electric field gradients (8 atoms, 108 k-points): 50 s on 4 vCPUs (Intel Xeon).", "r²SCAN+rVV10 single point (8 atoms, 108 k-points): 51 s on 4 vCPUs (Intel Xeon).", "Together these used 6.7 vCPU-minutes."]}}